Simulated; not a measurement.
{"formula": "Th3SnN3", "space_group": "C2/m", "property": "relaxed structure and formation energy", "method": {"name": "r²SCAN", "program": "our DFT code", "known_error": "On compounds other than oxides and halides in our tests, it missed measured formation enthalpies by 0.06 eV per atom and volumes by 1.6% on average. Its competing phases and elements may have used any of our builds. Put on one zero, their energies agreed within 0.13 meV per atom in nine of ten, but about one magnetic run in fifty ended in another state."}, "notes": ["A learned potential took the relaxation's first steps, and DFT finished it. No distortion of lower symmetry was looked for, except any that an order of spins or orbitals brings, so the crystal may be unstable against one.", "In our tests the cohesive energies of Th to Cm missed by up to 1 eV per atom.", "The states at the Fermi level are averaged over about 0.1 eV.", "A label such as Th1 counts that element's sites, in the structure's order.", "The formation energy is relative to fcc Th, grey Sn and N₂ molecules.", "Our list of phases has no other structure of this formula, so none was compared.", "Thorium has no stable isotope, so this crystal is radioactive."], "values": {"formation_energy_eV_per_atom": -1.629, "energy_above_hull_meV_per_atom": 0, "cohesive_energy_eV_per_atom": 6.69, "band_gap_eV": 0.0, "states_at_fermi_level_per_eV_per_atom": 0.14, "unenhanced_sommerfeld_coefficient_mJ_per_K2_per_mol_of_atoms": 0.33, "density_g_per_cm3": 9.25, "volume_Å3_per_atom": 21.98, "magnetic_order": "antiferromagnetic", "kind_of_order_is_decided_in_this_method": true, "net_moment_μB_per_formula_unit": 0.0, "formation_energy_with_spin_orbit_eV_per_atom": -1.635, "band_gap_with_spin_orbit_eV": 0.0, "states_at_fermi_level_with_spin_orbit_per_eV_per_atom": 0.16, "dimensions_of_bonding": 3, "is_polar": false, "nearest_neighbours_Å": {"Th–N": 2.31, "Th–Sn": 3.45}, "neighbours": {"Th1": "4 N (2 at 2.33, 1 at 2.34 and 1 at 2.63 Å), 4 Sn at 3.57 Å and 8 Th at 3.68 to 3.99 Å", "Th2": "4 N (3 at 2.36 and 1 at 2.55 Å), 2 Sn at 3.45 Å and 10 Th at 3.71 to 4.12 Å", "Th3": "4 N (1 at 2.31, 2 at 2.35 and 1 at 2.46 Å), 2 Sn at 3.54 Å and 10 Th at 3.72 to 4.12 Å", "Sn": "8 Th (2 at 3.45, 2 at 3.54 and 4 at 3.57 Å)", "N1 and N3": "4 Th at 2.35 to 2.63 Å", "N2": "4 Th (1 at 2.31, 2 at 2.33 and 1 at 2.34 Å)"}, "shortest_distances_of_other_pairs_Å": {"Sn–Sn": 3.7}, "lowest_mixture_of_other_formulas": [{"formula": "Th3N4", "space_group": "R-3m", "share_of_atoms": 0.5, "formation_energy_eV_per_atom": -1.84, "structure_is_from": "the Materials Project"}, {"formula": "Th3Sn2N2", "space_group": "C2/m", "share_of_atoms": 0.5, "formation_energy_eV_per_atom": -1.339, "structure_is_from": "Alexandria"}], "energy_above_that_mixture_meV_per_atom": -40}, "structure": {"cell": {"a": 14.356, "b": 3.989, "c": 12.483, "beta": 120.59}, "sites": [["Th", "4i", 0.1254, 0, 0.436], ["Th", "4i", 0.1268, 0, 0.899], ["Th", "4i", 0.3479, 0, 0.7982], ["Sn", "4i", 0.389, 0, 0.3353], ["N", "4i", 0.0634, 0, 0.1983], ["N", "4i", 0.3073, 0, 0.5942], ["N", "4i", 0.33, 0, 0.9842]], "relaxed_in": "r²SCAN", "before_relaxation": {"source": "a calculated one from the Alexandria database", "space_group": "C2/m", "cell": {"a": 14.402, "b": 4.005, "c": 12.471, "beta": 120.94}, "sites": [["Th", "4i", 0.1254, 0, 0.4345], ["Th", "4i", 0.1271, 0, 0.898], ["Th", "4i", 0.3475, 0, 0.7988], ["Sn", "4i", 0.392, 0, 0.3398], ["N", "4i", 0.0636, 0, 0.198], ["N", "4i", 0.3068, 0, 0.5948], ["N", "4i", 0.3282, 0, 0.9834]]}}, "notes_on_the_results": {"notes": ["The values with spin–orbit coupling rest on a further run, with no atom moved and the spins started along c. All the others leave it out. In our tests on ThN and ThTe, the coupling raised the formation energy by 0.01 eV per atom in our DFT code, but by 0.06 and 0.03 in VASP. The coupling's change in the states at the Fermi level is only rough, above all near a band's edge, since its tetrahedra aren't corrected for the bands' curvature.", "The hull is built from a list of measured and predicted phases of these elements, in the same method. Most of those were relaxed by a learned potential and then loosely by DFT, which in a few left the potential's cell as it was. Unlike the crystal, the competing phases and elements weren't searched for opposed orders of spins that no one atom holds, which could lower some of them.", "Through its 4 N, Th1 shares edges with 4 Th, and corners with 4 Th (Th–N–Th 103 to 119°). Through their 4 N, Th2 and Th3 each share edges with 2 Th, and corners with 8 Th (Th–N–Th 103 to 119°). That count leaves out Sn.", "The relaxed crystal is itself among the listed phases, one from Alexandria.", "Each spin is spread over several atoms or lies between them. The spin density's absolute value adds up to 0.41 μB per formula unit, and the moments within atomic spheres, without their signs, to 0.14. The state that counts as parallel spins has a net moment of 0.32 μB per formula unit. DFT often gives a metal weak moments that the real one lacks, so this one's may not be real.", "It has no gap, as the valence and conduction bands overlap, by at least 0.64 eV.", "With spin–orbit coupling it has no gap, as the valence and conduction bands overlap by at least 0.60 eV. Without it there is none, as they overlap by at least 0.64 eV. The two overlaps come from different k-points, so a change in them needn't all be the coupling's.", "Another opposed order of its spins, which wasn't relaxed, may lie as low, and would have somewhat different moments and bands."]}, "run_times": {"relaxation_and_ground_state": ["The learned potential PET-MAD, first guess at the structure, which DFT may not use (14 atoms): 13 s on 4 vCPUs (AMD EPYC).", "Our DFT code, r²SCAN single point, 2 runs (14 atoms): 26 s (108 k-points, light settings) and 34 s (36 k-points, spin-polarised) on 4 vCPUs (Intel Xeon).", "Our DFT code, r²SCAN single point, 11 runs: from 9 s (14 atoms, 120 k-points, spin-polarised, light settings) to 1.7 min (28 atoms, 72 k-points, spin-polarised, light settings) on 16 vCPUs, summing to 5.1 min.", "Our DFT code, r²SCAN relaxation, 4 runs (14 atoms): from 14 s (135 k-points, 6 steps) to 49 s (320 k-points, spin-polarised, 5 steps) on 16 vCPUs (AMD EPYC), summing to 2.0 min.", "Our DFT code, r²SCAN single point, 14 runs (spin-polarised): from 45 s (14 atoms, 80 k-points, light settings) to 5.4 min (28 atoms, 160 k-points) on 4 vCPUs (Intel Xeon), summing to 32 min.", "Our DFT code, r²SCAN single point, 7 runs (28 atoms, spin-polarised): from 2.2 min (160 k-points) to 8.3 min (432 k-points) on 16 vCPUs (Intel Xeon), summing to 32 min.", "Our DFT code, r²SCAN relaxation (28 atoms, 160 k-points, spin-polarised, 6 steps): 5.0 min on 16 vCPUs (Intel Xeon).", "Our DFT code, r²SCAN single point with band energies, 3 runs (28 atoms, 160 k-points, spin-polarised): from 5.1 min to 7.5 min (both of those: bands at 45 k-points) on 16 vCPUs (Intel Xeon), summing to 18 min.", "Our DFT code, r²SCAN single point with density of states (28 atoms, 40 k-points, 320-point k-mesh for the density of states, spin-polarised): 2.1 min on 16 vCPUs (Intel Xeon).", "Our DFT code, r²SCAN+SOC single point with density of states (28 atoms, 40 k-points, 320-point k-mesh for the density of states): 70 min on 16 vCPUs (Intel Xeon).", "Our DFT code, r²SCAN+SOC single point with band energies (28 atoms, 40 k-points, bands at 16 k-points): 25 min on 16 vCPUs (Intel Xeon).", "Together these used 45 vCPU-hours."]}}